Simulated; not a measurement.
{"formula": "Tl3Mn2UTe6", "space_group": "C2/m", "property": "magnetic ordering temperature, exchange couplings and magnons", "method": {"name": "r²SCAN+rVV10 fit to collinear orders' energies, with a classical Monte Carlo", "program": "The DFT code and UppASD 6.0.2", "known_error": "On insulators in our tests, it came within a quarter of the measured ordering temperature for 8 of 17, and was mostly too high."}, "notes": ["These values belong to the calculated collinear order, which may well not be the real one, and another order would have others.", "The Curie–Weiss temperature is much rougher than an ordering temperature, and can have the wrong sign where couplings compete.", "For Cr, Mn, Fe and Ni, r²SCAN's couplings are about 1.2 to 2.2 times too strong (judging by Alaei et al., arXiv:2504.15764). Classical spins order too low, which partly hides that in the temperature.", "The remaining notes are on the crystal's structure and ground state.", "A partly filled 5f shell has several states in r²SCAN, and a calculation can end in one that is up to 0.1 eV per atom above the lowest, with another gap and another ranking of the magnetic orders.", "The ground state's moments on uranium are the spins alone, without the orbital moments that spin–orbit coupling brings. The real moments on uranium, and their order, may be quite different, or they may vanish.", "Without a U, the gap in r²SCAN+rVV10 of a compound with moments on an open d shell can be several times too narrow.", "r²SCAN+rVV10 can choose the wrong magnetic order, or give one to a crystal that really has none."], "caution": "Some of these results are doubtful; see the notes after them.", "values": {"neel_temperature_K": null}, "structure": {"cell": {"a": 7.323, "b": 12.673, "c": 8.414, "beta": 106.85}, "sites": [["Tl", "2a", 0, 0, 0], ["Tl", "4g", 0, 0.3383, 0], ["Mn", "4h", 0, 0.168, 0.5], ["U", "2d", 0, 0.5, 0.5], ["Te", "4i", 0.2255, 0, 0.7052], ["Te", "8j", 0.2397, 0.3291, 0.707]], "relaxed_in": "r²SCAN+rVV10", "starting_structure": "a calculated one from the Alexandria database"}, "ground_state": {"method": "r²SCAN+rVV10", "program": "dft", "energy_above_hull_meV_per_atom": 15, "magnetic_order": "antiferromagnetic", "kind_of_order_is_decided_in_this_method": false}, "notes_on_the_results": {"notes": ["The fit is too poor for any of the figures below to be given as a value. Such a misfit comes from couplings of more than two spins, from orbitals that are filled differently in different orders, or from longer couplings than could be fitted.", "The couplings are from the energies of collinear orders, with the relaxed crystal held. 26 runs were made, in cells of up to 24 atoms, of which 5 are left out, for moments that changed their sizes or directions. The k-meshes have 24 to 48 points.", "They are fitted to E = −Σ J e·e over pairs of unit vectors, so a positive J favours parallel spins. There are 8 couplings, out to 8.4 Å, which take in those of longer bonds. Of the couplings, 5 are too small to tell from none, and taken as none. The fit has no separate term for 5 bonds within that reach, the shortest at 7.32 Å, so their couplings are either missing or taken in by others. The fit misses the energies by 3.4 meV per spin, where those energies span 44 meV per spin. The spins are Mn 4.5 and U 2.0 μB, as their shares of the net moment when all are parallel. Spin–orbit coupling is left out, and the functional describes the f moments of U badly, so what follows may be far from the truth.", "The chief couplings in meV, each with the first atom's number of such neighbours: Mn–U +19.5 (1 at 4.21 Å), +15.9 (2 at 4.24 Å); U–U −5.6 (4 at 7.32 Å).", "All of one atom's couplings add up to: Mn +51.3, U +80.3 meV.", "In the model this order is stable against every small turn, so no spiral, canting or other order lies lower.", "In a classical Monte Carlo (UppASD) it orders at 93 K, against 241 K in mean field. In one direction its order has next to no stiffness, since its layers or chains are hardly coupled or since couplings cancel, and a lone layer or chain of such spins never quite orders. So the Monte Carlo's figure is only an estimate: the temperature at which the order spreads across the finite sample that was simulated, or across one of its layers. Whether and where the real crystal orders would depend on its anisotropy and on quantum fluctuations, which are left out. The Curie–Weiss temperature is +156 K for these classical spins.", "Magnons, by UppASD's linear spin-wave theory without anisotropy: their band is 123 meV wide, and a softer mode lies below the long waves, so no speed is given for them.", "With the same couplings, quantum spins that all had one S would have mean-field and Curie–Weiss temperatures (S + 1)/S times as large as these classical ones. But the model's moments differ in size, and if the real spins do too, no such factor holds.", "The remaining notes are on the crystal's structure and ground state.", "The magnetic order is undecided, since the lowest states are too close to rank with confidence.", "The gap depends on the order: in r²SCAN+rVV10 and on the same k-points, another state, with a net moment of 11.0 μB per formula unit, has no gap.", "The ground state's band edges weren't searched for again with spin–orbit coupling, so its gap with that may be too wide."]}, "run_times": {"this_property": ["r²SCAN+rVV10 single point, 26 runs (spin-polarised): from 13 s (24 atoms, 24 k-points) to 86 s (24 atoms, 32 k-points) on 16 vCPUs, summing to 16 min.", "UppASD, classical Heisenberg Monte Carlo temperature scan with the model's ground state and spin waves (6 spins and 16 couplings per cell, supercells of some thousands of spins): 46 s on 16 vCPUs (AMD EPYC).", "Together these used 4.4 vCPU-hours."]}}